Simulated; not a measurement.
{"material": "amorphous SiO₂/largely crystalline HfO₂ with an oxide layer of 75% Lu and 25% Al", "family": "dipole layers between amorphous silica and largely crystalline hafnia", "design": {"dopant": "Al", "codopant": "Lu", "share": 75}, "added_cations_1e14_per_cm2": {"Al": 1.81, "Lu": 5.44}, "method": "Learned potentials made this structure. NEP89 quenched the two films, and PET-MAD relaxed them, and then, with every mass set to 25 u, melted the middle of the stack at 5000 K, held it at 3200 K for 4.5 ps, cooled it to 1400 K in 9 ps and then to 100 K, and relaxed it. r²SCAN at 500 eV (PAW, Γ point, dipole correction) then relaxed it for up to 12 steps, towards 0.12 eV/Å. Atoms tagged 0 stayed where the potentials put them, and those tagged 2 moved as one body. The undoped stacks' and crystalline oxides' values were calculated beforehand in the DFT code, with the same PAW files. A threshold shift is the vacuum step of a blank, which is the same stack with a layer of HfO₂, less this stack's.", "check_against_measurements": "This method missed its check: for six elements, differences between mean shifts were 0.32 V off, where 0.25 was allowed and predicting no change gives 0.44. That supports a large change's direction, and not its size. The other quantities are unchecked. Measured with Al alone, in other stacks: +40 mV for each 10¹⁴/cm² (Suarez-Segovia et al., IEEE Electron Device Letters), and +0.12 V for 0.56 nm of its oxide (Zheng et al., IEEE Transactions on Electron Devices, 2022). No measured shift was compared for Lu.", "limits": "There is no silicon channel, gate metal or fixed charge, and the layer was put at the interface by hand. The potentials have no explicit long-range electrostatics. PET-MAD's energies favour large dipoles more than r²SCAN's do, so it probably exaggerates differences between layers. The slab's free faces can set its gap. The melt's height is fixed by an assumed volume for each oxide, which the added thickness mostly repeats.", "note": "This is one small glass. Its step scatters from glass to glass by 0.6 to 1.2 V, depending on the layer, so only the mean of many is a prediction. A state's shares are as the DFT code divides it among the atoms, and another division would give other shares.", "zero_of_the_shifts": "The blank only adds HfO₂ to HfO₂, which should shift nothing, yet its vacuum step lies 0.26 ± 0.05 V from that of the stack with no layer, for an unknown cause. So the zero of these shifts is unsure by about that much, and those from the blank were mostly more negative than the measured ones. This layer's mean shift is negative from the blank and positive from the stack with no layer, so the calculation doesn't show which way it moves a threshold.", "threshold_shift_of_all_cells_V": {"mean": -0.116, "standard_error": 0.075, "cells": 128, "mean_from_the_stack_with_no_layer": 0.149}, "r2SCAN": {"vacuum_step_hafnia_less_silica_eV": -1.397, "slab_gap_eV": 4.28, "highest_filled_state_shares": {"O": 0.94, "Si": 0.0, "Hf": 0.04, "Al": 0.0, "Lu": 0.02}, "lowest_empty_state_shares": {"O": 0.39, "Si": 0.0, "Hf": 0.61, "Al": 0.0, "Lu": 0.0}, "threshold_shift_V": 0.251, "largest_force_left_eV_per_angstrom": 0.369, "dopants": {"Al": {"effective_coordination_number": 4.42, "oxygen_bond_angstrom": 1.833, "share_of_its_oxygens_on_Si": 0.25, "share_of_its_oxygens_on_Hf": 0.62}, "Lu": {"effective_coordination_number": 5.2, "oxygen_bond_angstrom": 2.224, "share_of_its_oxygens_on_Si": 0.54, "share_of_its_oxygens_on_Hf": 0.65}}, "Si_O_Si_bridges": 40, "oxygens_on_one_Si": 16, "O_O_bonds": 0}, "structure_from_the_learned_potentials": {"cell_angstrom": [10.5, 10.5, 28.0], "elements": "O O O O O O O O O Si O O Si Si O Si Si Si O O O O O O O Si O O O O O Si O O O O O O O O O O Si Si Si O Si O O O Si O O O Si Si O O Si Si Si O Si O Si Si O O Si O Si Si O Hf O O Hf Hf Hf O O Hf Hf O O O O Hf O O O O Hf Hf Hf Hf Hf O O O O Hf Hf O O O Hf O Hf O O O Hf Hf O O Hf O O Hf O Hf O O O Hf Hf O O O O O O Hf O O O O O O O O O O Al O O O O O Lu Lu O Lu Lu Lu Al O Lu O O O O O", "tags": "01101110110101000101001000100111001000011100110111111101000100000100111121112212122111121122111111222112222212221121222222121221111122122212111111111111111111111111", "positions_angstrom": [[2.528, 2.356, 7.837], [5.799, 6.95, 12.993], [8.615, 3.209, 12.649], [9.384, 2.866, 5.564], [2.999, 2.787, 12.382], [1.96, 2.989, 16.713], [9.314, 0.176, 10.722], [5.701, 1.542, 8.222], [7.192, 2.462, 10.331], [2.379, 8.55, 9.612], [9.777, 0.232, 5.834], [9.688, 8.058, 10.493], [1.121, 2.605, 8.611], [8.178, 9.232, 13.714], [4.651, 5.591, 5.294], [5.046, 5.304, 8.449], [5.757, 1.38, 6.61], [10.013, 9.548, 9.832], [10.267, 6.33, 7.65], [0.623, 3.742, 12.376], [6.161, 8.542, 7.952], [0.676, 4.146, 8.454], [3.037, 6.167, 13.091], [8.3, 8.687, 6.282], [2.06, 7.514, 8.435], [2.782, 2.344, 6.218], [4.613, 2.125, 10.536], [6.246, 7.569, 5.509], [6.214, 5.723, 7.417], [9.382, 8.362, 13.105], [1.177, 9.623, 9.775], [2.168, 6.331, 11.747], [2.756, 3.814, 5.531], [6.211, 10.37, 6.135], [4.294, 9.037, 12.723], [10.495, 1.789, 7.77], [9.468, 9.701, 8.288], [2.093, 6.323, 6.125], [4.251, 1.66, 5.996], [3.85, 9.142, 9.211], [1.412, 2.431, 10.206], [5.914, 8.457, 10.653], [6.706, 8.83, 6.455], [8.045, 3.649, 6.151], [5.681, 8.375, 12.26], [3.063, 8.408, 15.171], [3.29, 5.213, 6.113], [5.305, 4.109, 12.337], [2.302, 4.934, 10.883], [4.804, 6.635, 9.319], [4.606, 2.637, 12.083], [5.681, 4.13, 9.341], [5.304, 4.509, 17.226], [0.641, 6.643, 12.265], [1.117, 7.121, 7.164], [3.517, 9.572, 14.039], [1.428, 1.684, 5.57], [7.371, 4.934, 5.322], [9.78, 4.975, 8.416], [1.842, 3.448, 11.402], [6.162, 5.963, 5.812], [6.855, 2.518, 6.174], [9.676, 9.382, 6.718], [8.59, 4.231, 7.591], [10.389, 1.69, 6.138], [5.2, 8.22, 9.225], [3.717, 4.89, 7.643], [0.492, 8.458, 6.472], [9.964, 3.7, 13.492], [9.14, 5.117, 9.874], [5.803, 2.495, 9.513], [9.655, 7.261, 11.918], [3.581, 8.789, 22.706], [4.996, 5.361, 13.941], [1.584, 5.685, 16.891], [3.923, 7.587, 18.115], [1.832, 2.388, 22.275], [1.833, 7.637, 22.273], [8.964, 1.255, 15.397], [7.084, 6.348, 22.642], [3.847, 2.437, 18.237], [3.581, 4.973, 21.175], [5.332, 7.636, 22.274], [6.992, 1.989, 15.323], [6.764, 4.934, 14.859], [6.401, 7.101, 16.776], [7.107, 5.068, 19.061], [0.086, 10.224, 21.174], [1.64, 8.387, 17.774], [2.174, 0.318, 16.859], [0.08, 3.539, 22.699], [5.331, 9.104, 20.886], [2.008, 1.528, 18.485], [5.381, 1.125, 18.631], [5.437, 6.226, 18.442], [0.042, 9.172, 16.862], [7.062, 3.758, 16.613], [6.974, 7.679, 19.076], [0.083, 6.349, 22.642], [3.583, 1.099, 22.648], [1.833, 3.853, 20.884], [7.143, 8.881, 17.455], [3.509, 9.29, 17.123], [8.834, 9.108, 20.882], [1.834, 1.126, 20.694], [8.835, 6.378, 20.687], [8.832, 2.386, 22.268], [0.083, 8.791, 22.699], [8.93, 1.305, 18.589], [7.079, 3.537, 22.695], [5.329, 1.124, 20.688], [7.083, 1.098, 22.639], [8.607, 6.367, 18.661], [2.069, 6.546, 18.574], [5.332, 6.376, 20.69], [9.055, 8.01, 17.623], [5.33, 2.387, 22.269], [8.832, 3.856, 20.88], [8.838, 1.128, 20.686], [0.082, 4.972, 21.173], [1.835, 6.375, 20.69], [7.082, 10.221, 21.173], [10.498, 10.449, 18.862], [3.582, 3.54, 22.701], [0.129, 0.125, 15.474], [7.081, 4.973, 21.173], [3.582, 10.222, 21.179], [0.046, 5.51, 18.985], [9.011, 2.65, 16.869], [0.022, 7.642, 15.529], [3.557, 5.267, 19.061], [3.507, 10.452, 19.024], [1.835, 9.101, 20.882], [8.834, 7.639, 22.27], [7.196, 10.452, 19.101], [3.582, 6.348, 22.645], [0.082, 1.098, 22.645], [5.33, 3.854, 20.879], [4.544, 10.431, 14.985], [7.083, 8.789, 22.699], [6.878, 2.344, 18.154], [0.214, 2.522, 18.732], [2.313, 0.004, 13.61], [8.599, 0.002, 16.982], [5.404, 1.458, 14.713], [3.592, 5.131, 15.35], [8.501, 6.191, 12.263], [5.515, 1.586, 12.925], [5.421, 10.038, 17.312], [7.774, 8.661, 15.15], [8.518, 6.507, 15.136], [7.91, 1.158, 11.826], [8.573, 0.305, 13.665], [0.146, 4.09, 17.225], [1.809, 1.446, 15.015], [1.791, 6.525, 14.945], [3.72, 3.714, 16.638], [6.918, 9.375, 12.681], [7.677, 4.573, 11.205], [10.398, 2.46, 14.479], [4.34, 2.624, 15.381], [2.6, 7.64, 10.924], [10.016, 4.998, 14.463], [8.619, 5.207, 16.902]]}, "structure_after_r2SCAN": {"cell_angstrom": [10.5, 10.5, 28.0], "elements": "O O O O O O O O O Si O O Si Si O Si Si Si O O O O O O O Si O O O O O Si O O O O O O O O O O Si Si Si O Si O O O Si O O O Si Si O O Si Si Si O Si O Si Si O O Si O Si Si O Hf O O Hf Hf Hf O O Hf Hf O O O O Hf O O O O Hf Hf Hf Hf Hf O O O O Hf Hf O O O Hf O Hf O O O Hf Hf O O Hf O O Hf O Hf O O O Hf Hf O O O O O O Hf O O O O O O O O O O Al O O O O O Lu Lu O Lu Lu Lu Al O Lu O O O O O", "tags": "01101110110101000101001000100111001000011100110111111101000100000100111121112212122111121122111111222112222212221121222222121221111122122212111111111111111111111111", "positions_angstrom": [[2.528, 2.356, 7.837], [6.152, 6.322, 12.251], [8.762, 3.192, 12.696], [9.384, 2.866, 5.564], [3.079, 2.606, 12.354], [2.062, 2.632, 16.62], [9.352, 0.137, 10.746], [5.701, 1.542, 8.222], [7.254, 2.512, 10.337], [2.411, 8.542, 9.607], [9.777, 0.232, 5.834], [9.839, 8.015, 10.538], [1.121, 2.605, 8.611], [8.325, 9.013, 13.704], [4.651, 5.591, 5.294], [5.046, 5.304, 8.449], [5.757, 1.38, 6.61], [10.054, 9.523, 9.835], [10.267, 6.33, 7.65], [0.762, 3.737, 12.286], [6.161, 8.542, 7.952], [0.676, 4.146, 8.454], [3.294, 6.05, 13.046], [8.3, 8.687, 6.282], [2.06, 7.514, 8.435], [2.782, 2.344, 6.218], [4.692, 2.033, 10.519], [6.246, 7.569, 5.509], [6.214, 5.723, 7.417], [9.75, 8.492, 13.127], [1.215, 9.624, 9.775], [2.402, 6.269, 11.722], [2.756, 3.814, 5.531], [6.211, 10.37, 6.135], [4.652, 8.319, 12.839], [10.495, 1.789, 7.77], [9.468, 9.701, 8.288], [2.093, 6.323, 6.125], [4.251, 1.66, 5.996], [3.856, 9.164, 9.182], [1.473, 2.389, 10.182], [6.004, 8.464, 10.534], [6.706, 8.83, 6.455], [8.045, 3.649, 6.151], [5.978, 7.914, 12.044], [3.464, 8.121, 15.263], [3.29, 5.213, 6.113], [5.416, 3.841, 12.452], [2.508, 4.859, 10.863], [4.774, 6.646, 9.29], [4.698, 2.416, 12.093], [5.633, 4.113, 9.339], [5.411, 4.171, 17.076], [0.909, 6.61, 12.324], [1.117, 7.121, 7.164], [4.114, 9.18, 14.111], [1.428, 1.684, 5.57], [7.371, 4.934, 5.322], [9.78, 4.975, 8.416], [2.003, 3.376, 11.361], [6.162, 5.963, 5.812], [6.855, 2.518, 6.174], [9.676, 9.382, 6.718], [8.59, 4.231, 7.591], [10.389, 1.69, 6.138], [5.187, 8.223, 9.184], [3.717, 4.89, 7.643], [0.492, 8.458, 6.472], [10.21, 3.485, 13.453], [9.129, 5.15, 9.88], [5.862, 2.502, 9.515], [9.957, 7.314, 12.01], [3.739, 8.496, 22.616], [5.186, 5.208, 13.867], [1.887, 5.368, 16.808], [3.973, 7.368, 18.501], [1.99, 2.095, 22.186], [1.991, 7.344, 22.184], [9.103, 1.085, 15.307], [7.242, 6.055, 22.552], [3.99, 2.123, 18.077], [3.74, 4.68, 21.086], [5.491, 7.344, 22.184], [7.064, 1.963, 15.332], [6.957, 4.911, 14.821], [5.917, 7.153, 16.718], [7.265, 4.81, 18.872], [0.244, 9.931, 21.085], [1.756, 8.039, 17.703], [2.303, -0.089, 16.79], [0.238, 3.246, 22.61], [5.489, 8.811, 20.796], [2.113, 1.2, 18.372], [5.55, 0.918, 18.551], [5.507, 5.969, 18.348], [0.209, 8.955, 16.787], [7.271, 3.616, 16.647], [7.112, 7.354, 18.865], [0.241, 6.056, 22.552], [3.742, 0.806, 22.558], [1.991, 3.56, 20.794], [7.192, 8.648, 17.301], [3.681, 8.898, 17.271], [8.993, 8.815, 20.792], [1.993, 0.833, 20.604], [8.994, 6.086, 20.598], [8.99, 2.093, 22.179], [0.241, 8.498, 22.61], [9.057, 1.069, 18.495], [7.238, 3.244, 22.605], [5.487, 0.832, 20.598], [7.242, 0.805, 22.549], [8.794, 6.165, 18.564], [2.2, 6.233, 18.542], [5.49, 6.083, 20.601], [9.175, 7.837, 17.538], [5.489, 2.094, 22.179], [8.99, 3.563, 20.791], [8.996, 0.835, 20.596], [0.24, 4.68, 21.084], [1.993, 6.082, 20.601], [7.241, 9.928, 21.083], [10.673, 10.179, 18.727], [3.741, 3.247, 22.612], [0.225, -0.125, 15.348], [7.24, 4.68, 21.084], [3.741, 9.929, 21.09], [0.222, 5.243, 18.892], [9.182, 2.476, 16.742], [0.283, 7.378, 15.458], [3.713, 4.941, 18.983], [3.647, 10.199, 18.985], [1.993, 8.808, 20.792], [8.992, 7.346, 22.18], [7.344, 10.148, 19.001], [3.74, 6.055, 22.556], [0.241, 0.805, 22.556], [5.488, 3.561, 20.79], [5.414, 9.918, 14.722], [7.241, 8.496, 22.609], [7.121, 2.109, 18.166], [0.339, 2.243, 18.638], [2.968, -0.296, 13.694], [8.694, -0.168, 16.855], [5.627, 1.154, 14.625], [3.791, 4.638, 15.135], [8.884, 6.192, 12.506], [5.691, 1.359, 12.825], [5.508, 9.883, 17.253], [8.004, 8.295, 15.111], [8.924, 6.238, 14.919], [8.008, 1.237, 11.843], [8.311, 0.137, 13.713], [0.342, 3.861, 17.111], [2.058, 1.104, 14.916], [2.06, 6.282, 14.916], [3.862, 3.268, 16.468], [7.247, 8.739, 12.568], [7.755, 4.729, 11.371], [10.588, 2.102, 14.218], [4.217, 1.956, 15.267], [2.715, 7.606, 10.891], [10.395, 4.647, 14.57], [8.814, 5.092, 16.8]]}, "run_times": ["melt and quench of 2 cells with the learned potential PET-MAD, 64 runs (164 atoms): 2,341 to 5,345 s each on 4 vCPUs (AMD EPYC, Intel Xeon).", "r²SCAN relaxation, 128 runs (164 atoms): 129 to 1,800 s each on 16 vCPUs (AMD EPYC, Intel Xeon).", "HSE06 single point, 4 runs (164 atoms): 453 to 1,175 s each on 16 vCPUs (AMD EPYC, Intel Xeon)."]}